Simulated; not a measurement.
{"formula": "Ni2PdTiO6", "space_group": "R3", "property": "dielectric response", "method": {"name": "r²SCAN+U (U = 2.4 eV on Ni and 1.4 eV on Ti) finite displacements for the vibrations and the Born charges, by forces and Berry phases, and HSE06 perturbation theory for the electronic permittivity, at 0 K, in its magnetic order", "program": "dft", "known_error": "In our tests of this method on magnetic insulators in which HSE06 gave a value, most of them with a U, the electronic permittivity was typically 5% from the measured one (12 crystals, whose mean errors reached 10%), and the static one typically 7% (15, many measured at room temperature, whose mean errors reached 21%)."}, "notes": ["Perturbation theory here doesn't take r²SCAN with spin, so the electronic permittivity is HSE06's, on the same structure.", "The indices and the reflectance, at normal incidence, hold well below the gap and above the vibrations, and the polarisability is by Clausius and Mossotti's relation. A single permittivity is a mean over directions, and the single index and the reflectance follow from the mean electronic permittivity. The principal indices are listed lowest first, and the birefringence is their spread.", "Tensors have x along a and y in the plane of a and b, and a Born tensor is that of the atom at its site's listed position, with a row for each direction of the field. An element's sites are numbered in the structure's order.", "The listed frequencies are harmonic, at Γ and transverse, with each degenerate set given once. Stability away from Γ wasn't calculated.", "The static permittivity is for a cell that keeps its shape, so it leaves out any part from a piezoelectric strain.", "The remaining notes are on the crystal's structure and ground state.", "In our tests on oxides of divalent Mn or Ni, the gap in r²SCAN with a U was mostly too narrow, by up to 1.8 eV.", "r²SCAN+U can choose the wrong magnetic order, or give one to a crystal that really has none."], "caution": "Some of these results are doubtful; see the notes after them.", "structure": {"cell": {"a": 5.054, "c": 13.764}, "sites": [["Ni", "3a", 0, 0, 0], ["Ni", "3a", 0, 0, 0.4931], ["Pd", "3a", 0, 0, 0.6936], ["Ti", "3a", 0, 0, 0.2019], ["O", "9b", 0.0315, 0.6852, 0.2658], ["O", "9b", 0.037, 0.3549, 0.7672]], "relaxed_in": "r²SCAN+U (U = 2.4 eV on Ni and 1.4 eV on Ti)", "starting_structure": "a calculated one from the Alexandria database"}, "values": {"static_permittivity": 23.4, "electronic_permittivity": 7.3, "ionic_permittivity": 16.1, "refractive_index": 2.7, "principal_refractive_indices": [2.699, 2.699, 2.709], "birefringence": 0.01, "reflectance_below_the_gap": 0.211, "electronic_polarisability_Å3_per_formula_unit": 16.4, "static_permittivity_tensor": [[23.0, 0, 0], [0, 23.0, 0], [0, 0, 24.4]], "electronic_permittivity_tensor": [[7.28, 0, 0], [0, 7.28, 0], [0, 0, 7.34]], "born_charges_e": [{"site": "Ni1", "mean": 2.04, "tensor": [[2.22, -0.14, 0], [0.14, 2.22, 0], [0, 0, 1.68]]}, {"site": "Ni2", "mean": 1.94, "tensor": [[1.82, 0, 0], [0, 1.82, 0], [0, 0, 2.19]]}, {"site": "Pd", "mean": 3.49, "tensor": [[3.26, 0.4, 0], [-0.4, 3.26, 0], [0, 0, 3.96]]}, {"site": "Ti", "mean": 7.03, "tensor": [[6.97, -2.18, 0], [2.18, 6.97, 0], [0, 0, 7.16]]}, {"site": "O1", "mean": -2.66, "tensor": [[-3.25, 1.38, -1.22], [0.71, -2.2, 0.9], [-1.1, 1.42, -2.53]]}, {"site": "O2", "mean": -2.17, "tensor": [[-1.51, 0.14, 0.15], [-0.48, -2.55, -1.22], [0.01, -1.07, -2.46]]}], "infrared_active_frequencies_cm-1": [185, 222, 231, 231, 267, 298, 302, 343, 360, 402, 445, 445, 473, 526, 534, 551, 620, 698], "permittivity_that_each_adds": [0.63, 1.87, 0.02, 1.36, 1.09, 3.51, 2.36, 0.09, 0.04, 0.07, 0.28, 0.26, 2.37, 0.8, 0.3, 1.03, 0.0, 0.04], "other_optical_frequencies_cm-1": [], "highest_polar_longitudinal_frequency_cm-1": 736}, "ground_state": {"method": "r²SCAN+U", "program": "dft", "energy_above_hull_meV_per_atom": 53, "magnetic_order": "ferrimagnetic"}, "notes_on_the_results": {"notes": ["Of the 16.1 that the ions add to the mean permittivity, 3.51 comes from the vibration at 298 cm⁻¹ (kinetic energy 53% O, 33% Ti and 14% Ni), 2.37 from that at 473 cm⁻¹ (81% O and 13% Pd) and 2.36 from that at 302 cm⁻¹ (63% O, 22% Ni and 12% Ti). The lowest vibration that adds 0.1 or more is at 185 cm⁻¹ (72% Ni and 22% Ti), and adds 0.63. The polar vibrations' mean frequency, weighted by what each adds and taken over inverse squares, is 295 cm⁻¹.", "The lowest optical vibration's kinetic energy is 72% Ni and 22% Ti, and the highest one's 99% O.", "Where the gap without exact exchange is narrow or closed, as it is here, HSE06's electronic permittivity can be far off.", "For comparison, the crystal was relaxed again and calculated wholly in PBEsol, with a U of 6.2 eV on Ni. Its volume there is 0.6% smaller. Its gap on the k-mesh is then 1.07 eV. That gives a mean electronic permittivity of 9.68 and a static one of 27.7, with the lowest vibration at 177 cm⁻¹. That relaxation, and any run in PBEsol with phonons or Berry phases, count in this record's times, but not in its values.", "The remaining notes are on the crystal's structure and ground state.", "Its opposed Ni moments are equal, as in an antiferromagnet, and it counts as ferrimagnetic only because no symmetry relates their sites."]}, "run_times": {"this_property": ["r²SCAN+U finite-difference Γ-point phonons with their ground state (10 atoms, 6×6×6 k-mesh, spin-polarised): 2.5 min on 16 vCPUs (AMD EPYC).", "r²SCAN+U single point with Berry-phase polarisation, 21 runs (10 atoms, 8×8×8 k-mesh, spin-polarised): 14 to 46 s each on 16 vCPUs (AMD EPYC), summing to 11 min.", "HSE06 single point (10 atoms, 98 k-points, spin-polarised): 30 s on 16 vCPUs (AMD EPYC).", "HSE06 DFPT permittivity and Born charges with their ground state (10 atoms, 98 k-points, further k-points of its own for the field's response, spin-polarised): 2.0 min on 32 vCPUs (AMD EPYC).", "PBEsol+U single point, 2 runs (10 atoms, spin-polarised): 12 s (98 k-points) and 27 s (432 k-points) on 4 vCPUs (AMD EPYC).", "PBEsol+U relaxation (10 atoms, 98 k-points, spin-polarised, 5 steps): 18 s on 4 vCPUs (AMD EPYC).", "PBEsol+U single point with band energies (10 atoms, 432 k-points, bands at 93 k-points, spin-polarised): 11 s on 16 vCPUs (AMD EPYC).", "PBEsol+U single point with band energies, 2 runs (10 atoms, 432 k-points, spin-polarised): 27 s (bands at 38 k-points) and 27 s (bands at 15 k-points) on 4 vCPUs (AMD EPYC).", "PBEsol+U DFPT Γ-point phonons, permittivity and Born charges with their ground state (10 atoms, 6×6×6 k-mesh, further k-points of its own for the field's response, spin-polarised): 51 s on 16 vCPUs (AMD EPYC).", "Together these used 5.3 vCPU-hours."]}}